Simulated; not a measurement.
{"title": "the first reaction of Cl₂ near the Ge–Ge back bond of (*Ge)₃GeH, on Ge(111), with one H on each top Ge atom", "sort": "an etchant's first reaction at a bond", "process": "chemical etching, by neutral molecules or atoms in a vacuum, with no ions, light or solvent", "equation": "the surface + Cl₂(g) → Cl (on its neighbour H64) + Cl (on the site's own Ge46), with the surface's Ge46–H64 parted, which frees HCl", "notation": "A star marks an atom that is bound to the rest of the solid, a dot a dangling bond, and (g) one molecule or atom in the gas.", "surface": "Ge(111), with one H on each top Ge atom.", "molecules": ["Cl₂, chlorine"], "method": {"slab": "The slab was cut from the bulk crystal, with 3 bilayers and an H-capped back. The lowest bilayer and its H are held. For this record DFT relaxed all but the 27 held atoms of the slab's 72 (Ge₅₄H₁₈), in a periodic cell of 12.00 by 12.00 Å at 120° (1.25 nm²) that is 27.5 Å high. The cell's sides and the held atoms' places were set beforehand, with our DFT code, another plane-wave PAW code.", "dft": "Plane-wave PAW DFT in VASP 6.6.1, with a cutoff of 500 eV, a 2×2 mesh of k-points shifted from Γ by 0.5 and 0.5 of a step, Gaussian smearing of 0.01 eV and a dipole correction. Each gas is one molecule in a box, at the same cutoff. The PAW datasets are VASP's Cl_h, Ge_GW, Ge_d and H_GW, whose projectors are applied in real space on slabs. Of an element's two, the one with the d shell as valence is for its atoms in the bonds that the search named, those that leave, those bound to N, O or F before the step, and a gas's. Structures were converged on r²SCAN+rVV10's own forces, to 0.045 eV/Å unless a doubt says otherwise, by our optimiser, in which a learned potential only chooses the next point. Each energy is then a single point from a fresh start, with its total moment held at a whole number. Where a closed shell on a slab had orbitals that polarise easily, or a narrow gap, a start with opposed moments was tried too, and a triplet if that won, if the gap was narrow or, in r²SCAN+rVV10, if one atom had filled and empty levels close together. A molecule with a small gap was tried at other total moments. Other methods began from r²SCAN+rVV10's moments, and on a slab kept an open shell's total. The lowest state is given, and that search can miss a lower one. The values in HSE06-D3(BJ), rev-vdW-DF2 and RPBE are such single points on r²SCAN+rVV10's structures, and not those methods' own minima or saddles. RPBE has no dispersion term, so can put a state that dispersion binds, as it does a large adsorbed molecule, far too high. Short launches in RPBE start each run, seed its spins, and print the charges of r²SCAN+rVV10's orbitals, which they then hold still. Their energies and forces, of which VASP can warn, aren't used. HSE06's exact exchange is on VASP's coarser grid (PRECFOCK = Fast), which by an estimate puts about 1% of such cases off by 0.02 to 0.05 eV, or over 10% of a small value.", "search": "Paths were searched with the potential PET-MAD (PET-MAD-S 1.6, learned from r²SCAN without spin), with D3(BJ) added. From 7 choices of reacting atoms it relaxed 112 poses with the bonds half made, tried to climb from 20 of them to saddles, and drove the bonds from 10 other starts, and found 10 paths, repeats included. The choices were of these sorts: end on; side on. 7 of the lowest paths were then tried in DFT. Each saddle has a negative curvature in DFT, and was followed down on both sides. A lower path, or another reaction altogether, may exist. Any barrier between the gas and the path's start wasn't searched for in DFT. Beside those counts, a second search from 40 new starts, with another learned potential, offered DFT two further paths. Paths that begin after some other reaction were refused. ", "zero_point_terms": "They are harmonic, from the vibrations of 7 atoms at and around the reacting bonds, with all the others held. DFT's are from central differences of 0.03 Å, which soften the turning of an X–H, so that a free H₂'s or HF's reads up to about 200i cm⁻¹. "}, "known_errors": ["Where 17 saddles from the same search were set against experiments, mostly for small molecules on silicon and metals, r²SCAN+rVV10's energy from the gas was off by 0.38 eV on average (70% of their mean size), and too low in 16. Against seven measured activation energies of eliminations from silanes, halodisilanes and germanes in the gas, r²SCAN+rVV10 with zero-point terms was off by 0.18 eV on average (8%), and missed our mark on the changes between like reactions (0.28 eV off, or about 100% of their mean size). On those molecules ωB97M-V (7%) and CCSD(T) (5%) met our marks. The highest step of one atom's removal didn't predict the measured activation energies of eight whole etches of Si and SiO₂, and missed our mark. Three of those, all by halogens or their atoms, had a stage for which no path to a stable product was found, and the other five were off by 0.8 eV on average (about 80%). These checks, and any counts of repeated searches, are from calculations in our DFT code, another code. The quickest 26 of 28 steps that were searched afresh in both codes had the same sort of outcome, though in one a search found only a part of the path. Their r²SCAN+rVV10 barriers and other energies differed by a mean 0.018 eV (under 2%), and by at most 0.05 eV but for two reaction energies (0.13 and 0.28 eV), whose searches probably found different products. The other 2 weren't compared.", "In a random 44 steps with a whole barrier, a harder search from another seed moved that by a mean 0.04 eV (3%), and lowered no highest saddle by over 0.05 eV, but in two it found only a barrier 0.3 or 0.5 eV (5 or 48%) higher. Of eight with a partial or stray path, it lowered one by 1.05 eV (75% of those barriers' mean). Of 11 with no barrier, it gave a saddle in one. ", "Energies are electronic ones, extrapolated to no smearing, with no zero-point, thermal or entropy terms and no spin–orbit coupling. They hold for this slab and coverage, and the slab's size wasn't varied for this case.", "Only this bond was searched, so the etchant may react more easily at another. "], "doubts": ["Some of these results are doubtful; see the notes after them."], "reacting_bonds": {"mechanism_searched": "A search for the cleavage of just this bond found no path from the whole etchant and surface. So this one asked only for one Cl–Cl bond's parting beside it, and the equation tells what followed.", "bonds_to_break": ["Cl73–Cl74"], "other_pairs_that_may_bond_or_part": ["Ge46–H64", "Ge46–Cl74", "H64–Cl73"]}, "outcome": "One saddle was found on the path. ", "values": [{"quantity": "barrier", "definition": "The energy of the saddle less that of the path's start.", "eV": {"r²SCAN+rVV10": 0.16, "HSE06-D3(BJ)": 0.29, "rev-vdW-DF2": 0.1, "RPBE": 0.27}, "agreement": "The slab's 3 methods with dispersion span 0.19 eV, or 119% of r²SCAN+rVV10's value.", "zero_point_term_to_add_eV": {"r²SCAN+rVV10": -0.02}}, {"quantity": "saddle's energy from the gas", "definition": "The energy of the saddle less that of the reactants apart. It's negative where the saddle lies below the gas's level.", "eV": {"r²SCAN+rVV10": -0.13, "HSE06-D3(BJ)": 0.06, "rev-vdW-DF2": -0.22, "RPBE": 0.37}, "agreement": "The slab's 3 methods with dispersion disagree on the sign, and span 0.28 eV, or 215% of r²SCAN+rVV10's value. RPBE, without dispersion, has the opposite sign to r²SCAN+rVV10.", "zero_point_term_to_add_eV": {"r²SCAN+rVV10": -0.03}}, {"quantity": "reverse barrier", "definition": "The energy of the saddle less that of the path's end.", "eV": {"r²SCAN+rVV10": 2.65, "HSE06-D3(BJ)": 2.86, "rev-vdW-DF2": 2.4, "RPBE": 2.72}, "agreement": "The slab's 3 methods with dispersion span 0.46 eV, or 17% of r²SCAN+rVV10's value.", "zero_point_term_to_add_eV": {"r²SCAN+rVV10": -0.02}}, {"quantity": "largest rise", "definition": "Each method's own largest rise from one state to a later one, between the reactants and the products, among the states that it calculated. In r²SCAN+rVV10 it's from the path's start to the saddle.", "eV": {"r²SCAN+rVV10": 0.16, "HSE06-D3(BJ)": 0.29, "rev-vdW-DF2": 0.1, "RPBE": 0.37}, "agreement": "The slab's 3 methods with dispersion span 0.19 eV, or 119% of r²SCAN+rVV10's value.", "zero_point_term_to_add_eV": {"r²SCAN+rVV10": -0.02}}, {"quantity": "adsorption energy", "definition": "The energy of the path's start less that of the reactants apart. It's negative where the gas binds, before it reacts. Only places near the reacting sites were searched.", "eV": {"r²SCAN+rVV10": -0.29, "HSE06-D3(BJ)": -0.23, "rev-vdW-DF2": -0.33, "RPBE": 0.1}, "agreement": "The slab's 3 methods with dispersion agree on the sign, and span 0.10 eV, or 34% of r²SCAN+rVV10's value. RPBE, without dispersion, has the opposite sign to r²SCAN+rVV10.", "zero_point_term_to_add_eV": {"r²SCAN+rVV10": -0.01}}, {"quantity": "reaction energy", "definition": "The energy of the path's end less that of the reactants apart. It's negative where the step releases energy. The product is the minimum in which this path ends, and may not be the lowest.", "eV": {"r²SCAN+rVV10": -2.78, "HSE06-D3(BJ)": -2.8, "rev-vdW-DF2": -2.62, "RPBE": -2.35}, "agreement": "The slab's 3 methods with dispersion agree on the sign, and span 0.18 eV, or 6% of r²SCAN+rVV10's value. RPBE, without dispersion, has the same sign as r²SCAN+rVV10.", "zero_point_term_to_add_eV": {"r²SCAN+rVV10": -0.01}}], "rate_constants": {"about": "log₁₀ of rates in s⁻¹ over one saddle at one site, by harmonic transition-state theory. Each takes its method's energies, and r²SCAN+rVV10's quantum vibrations of the atoms that the zero-point terms cover, with those under 50 cm⁻¹ raised to that. The spread is that of the methods with dispersion. It isn't the whole error, since tunnelling, other paths, anharmonic motion and the other atoms' entropy are left out. None is given where a barrier is too low for the theory, or from a molecule that the method binds by under 3kT. They haven't been checked against measurements, and aren't rates of growth or etching.", "tables": [{"of": "From the gas over the saddle. It's for a free site and an ideal gas at 1 Torr, and holds while adsorbed molecules mostly desorb again. None is given where they would mostly fill the site.", "rates": [{"celsius": 25, "log10_per_second": {"r²SCAN+rVV10": null, "HSE06-D3(BJ)": 1.8, "rev-vdW-DF2": null, "RPBE": -3.5}}, {"celsius": 250, "log10_per_second": {"r²SCAN+rVV10": 4.2, "HSE06-D3(BJ)": 2.4, "rev-vdW-DF2": null, "RPBE": -0.6}}, {"celsius": 600, "log10_per_second": {"r²SCAN+rVV10": 4.0, "HSE06-D3(BJ)": 2.9, "rev-vdW-DF2": 4.5, "RPBE": 1.1}, "spread_in_decades": 1.6}]}, {"of": "From the path's start over the saddle. The molecule can desorb instead, so this doesn't rank gases by how readily they react.", "rates": [{"celsius": 25, "log10_per_second": {"r²SCAN+rVV10": 10.1, "HSE06-D3(BJ)": 7.9, "rev-vdW-DF2": 11.1, "RPBE": null}, "spread_in_decades": 3.2}, {"celsius": 250, "log10_per_second": {"r²SCAN+rVV10": 11.3, "HSE06-D3(BJ)": 10.0, "rev-vdW-DF2": 11.9, "RPBE": null}, "spread_in_decades": 1.9}, {"celsius": 600, "log10_per_second": {"r²SCAN+rVV10": 11.9, "HSE06-D3(BJ)": 11.2, "rev-vdW-DF2": 12.3, "RPBE": null}, "spread_in_decades": 1.1}]}, {"of": "Backwards from the path's end over the saddle.", "rates": [{"celsius": 25, "log10_per_second": {"r²SCAN+rVV10": -33.5, "HSE06-D3(BJ)": -37.1, "rev-vdW-DF2": -29.3, "RPBE": -34.8}, "spread_in_decades": 7.8}, {"celsius": 250, "log10_per_second": {"r²SCAN+rVV10": -14.7, "HSE06-D3(BJ)": -16.7, "rev-vdW-DF2": -12.2, "RPBE": -15.4}, "spread_in_decades": 4.5}, {"celsius": 600, "log10_per_second": {"r²SCAN+rVV10": -4.6, "HSE06-D3(BJ)": -5.8, "rev-vdW-DF2": -3.2, "RPBE": -5.1}, "spread_in_decades": 2.6}]}]}, "notes": ["In the potential, 1 of the 10 paths that were found reached the product with no saddle."], "states": {"about": "All of these are r²SCAN+rVV10's, unless a key names another method. An atom's number is its place in the cell, and a bonded neighbour is any atom within about 1.3 times the sum of the covalent radii, which at a saddle can be a mere contact. Energies count from the surface before the step, with any arriving gas far away. An imaginary wavenumber is from DFT's curvature along a direction that the optimiser's model gave, so its size is roughly a lower limit. Stiff vibrations are the harmonic ones above 1300 cm⁻¹, of the atoms around the reacting bonds alone. A slab's gap and edges are those of the whole thin slab at its k-points, surface states and underside included, so they aren't the material's own. Those points omit Γ, so they can overstate even the slab's gap, and serve only to compare states. Where a molecule has no bound empty level, its LUMO is a state of its box. The dipole is the whole cell's, and is positive where its positive end is on top. Bader's charges are left out where their basins were doubtful, and on a slab with covalent bonds between like atoms, where their signs can mislead. Hirshfeld's are on another scale, and are usually several times smaller. ", "in_order": [{"state": "the surface before the step", "is": "a minimum", "lengths_Å": {"Ge46–H64": 1.54}, "stiff_vibrations_per_cm": [2037], "bonded_neighbours_Å": {"Ge46": "H64 1.54, Ge40 2.44, Ge39 2.44, Ge37 2.44", "H64": "Ge46 1.54"}, "hirshfeld_charges_e": {"Ge46": 0.05, "H64": -0.06}, "gap_eV": {"r²SCAN+rVV10": 1.48, "HSE06-D3(BJ)": 1.82}, "band_edges_from_the_vacuum_eV": {"r²SCAN+rVV10": {"highest_filled": -4.69, "lowest_empty": -3.21}, "HSE06-D3(BJ)": {"highest_filled": -4.86, "lowest_empty": -3.04}}, "dipole_e_Å": 0.0}, {"state": "the arriving gas", "is": "a molecule of Cl₂", "lengths_Å": {"Cl73–Cl74": 1.99}, "bonded_neighbours_Å": {"Cl73": "Cl74 1.99", "Cl74": "Cl73 1.99"}, "hirshfeld_charges_e": {"Cl73": 0.0, "Cl74": 0.0}, "homo_lumo_gap_eV": {"r²SCAN+rVV10": 3.5, "HSE06-D3(BJ)": 4.8}}, {"state": "the path's start", "is": "a minimum", "energy_eV": -0.29, "lengths_Å": {"Cl73–Cl74": 2.09, "Ge46–H64": 1.59, "Ge46–Cl74": 5.12, "H64–Cl73": 1.92}, "stiff_vibrations_per_cm": [1725], "bonded_neighbours_Å": {"Ge46": "H64 1.59, Ge39 2.43, Ge40 2.43, Ge37 2.44", "H64": "Ge46 1.59", "Cl73": "Cl74 2.09", "Cl74": "Cl73 2.09"}, "hirshfeld_charges_e": {"Ge46": 0.06, "H64": -0.06, "Cl73": 0.02, "Cl74": -0.08}, "gap_eV": {"r²SCAN+rVV10": 0.91, "HSE06-D3(BJ)": 1.42}, "dipole_e_Å": -0.32}, {"state": "the saddle", "is": "a saddle", "energy_eV": -0.13, "lengths_Å": {"Cl73–Cl74": 2.57, "Ge46–H64": 2.06, "Ge46–Cl74": 5.1, "H64–Cl73": 1.39}, "stiff_vibrations_per_cm": [1888], "bonded_neighbours_Å": {"Ge46": "Ge40 2.43, Ge39 2.43, Ge37 2.45", "H64": "Cl73 1.39", "Cl73": "H64 1.39", "Cl74": "none"}, "hirshfeld_charges_e": {"Ge46": 0.1, "H64": 0.03, "Cl73": 0.02, "Cl74": -0.34}, "gap_eV": {"r²SCAN+rVV10": 0.73, "HSE06-D3(BJ)": 1.08}, "dipole_e_Å": -0.84}, {"state": "the path's end", "is": "a minimum", "energy_eV": -2.78, "lengths_Å": {"Cl73–Cl74": 4.68, "Ge46–H64": 7.05, "Ge46–Cl74": 2.2, "H64–Cl73": 1.28}, "stiff_vibrations_per_cm": [2961], "bonded_neighbours_Å": {"Ge46": "Cl74 2.20, Ge37 2.44, Ge39 2.44, Ge40 2.44", "H64": "Cl73 1.28", "Cl73": "H64 1.28", "Cl74": "Ge46 2.20"}, "hirshfeld_charges_e": {"Ge46": 0.1, "H64": 0.11, "Cl73": -0.07, "Cl74": -0.17}, "gap_eV": {"r²SCAN+rVV10": 1.49, "HSE06-D3(BJ)": 1.82}, "dipole_e_Å": -0.15}]}, "structures": {"about": "Positions in Å of the reacting groups and the atoms that hold them, with the vacuum along +z. The minima and saddles are r²SCAN+rVV10's. The slab is periodic in its plane, so two bonded atoms may be printed a cell apart.", "the path's start": "Ge37 1.97 8.10 14.04; Ge39 4.01 4.59 14.06; Ge40 6.03 8.09 14.06; Ge46 3.99 6.93 14.73; H64 3.94 6.97 16.33; Cl73 5.24 6.20 17.50; Cl74 6.61 5.40 18.86", "the saddle": "Ge37 1.95 8.11 14.08; Ge39 4.01 4.54 14.04; Ge40 6.07 8.11 14.03; Ge46 4.03 6.91 14.59; H64 4.06 6.89 16.64; Cl73 5.20 6.23 17.08; Cl74 7.27 5.04 18.05", "the path's end": "Ge37 1.97 8.10 14.05; Ge39 4.00 4.59 14.06; Ge40 6.02 8.10 14.06; Ge46 3.99 6.93 14.77; H64 -0.92 9.77 18.95; Cl73 0.15 9.14 18.62; Cl74 3.94 6.96 16.97"}, "notes_on_the_results": {"doubts": ["Another proposed path, which might be lower, came to nothing in DFT. It reacted in another way first."]}, "run_times": ["search for the step's paths with the learned potential PET-MAD and D3(BJ), 2 runs (74 atoms): 940 to 2,202 s each on 16 vCPUs (Intel Xeon).", "starts for a second search with the learned potential PET-MAD and D3(BJ), 2 runs (74 atoms): 113 to 266 s each on 8 vCPUs (AMD EPYC).", "searches for saddles and their ends with a learned potential, and not DFT, 2 runs (74 atoms): 12 to 229 s each on one shared H100.", "search for the lowest product with the learned potential PET-MAD and D3(BJ) (74 atoms): 183 s on 16 vCPUs (AMD EPYC).", "single points on a second search's paths with the learned potential PET-MAD and D3(BJ) (74 atoms): 31 s on 4 vCPUs (AMD EPYC).", "search for open lines to the bond with the learned potential PET-MAD and D3(BJ) (74 atoms): 277 s on 16 vCPUs (Intel Xeon).", "search for an intact product with the learned potential PET-MAD and D3(BJ) (74 atoms): 213 s on 16 vCPUs (Intel Xeon).", "single points of a molecule or a capped cluster in HSE06-D3(BJ), ωB97M-V, r²SCAN+rVV10, in a triple-zeta basis, in PySCF (2 atoms): 11 s on 8 vCPUs (Intel Xeon).", "CCSD(T) of a molecule or a capped cluster in a triple-zeta basis, with MP2 in a quadruple-zeta one, in PySCF (2 atoms): 8 s on 8 vCPUs (Intel Xeon)."]}